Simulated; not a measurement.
{"formula": "ReCO4N3H6", "space_group": "P-1", "property": "band gap under pressure", "method": {"name": "r²SCAN+rVV10, from cells of slightly less and more volume with the shape and atoms relaxed, at 0 K", "program": "dft", "known_error": "In our tests of r²SCAN on nine mostly stiff crystals without moments, the gap's dE/d ln V was on average 1.0 eV from the measured one and its dE/dP 7 meV per GPa, though a soft crystal's error per GPa can be many times that."}, "notes": ["Its molecules, chains or layers are only weakly bound to one another, so the modulus, and any slope per GPa, is rough.", "The slopes leave out spin–orbit coupling, which can change them.", "The remaining notes are on the crystal's structure and ground state.", "In a crystal of molecules, the gap in r²SCAN+rVV10 was typically 35 to 45% narrower than by G₀W₀ in our tests."], "structure": {"cell": {"a": 4.854, "b": 7.665, "c": 8.421, "alpha": 73.88, "beta": 88.98, "gamma": 80.75}, "sites": [["Re", "2i", 0.0039, 0.2564, 0.1825], ["C", "2i", 0.4508, 0.7528, 0.3225], ["O", "2i", 0.0655, 0.9649, 0.7351], ["O", "2i", 0.1242, 0.6595, 0.0195], ["O", "2i", 0.1394, 0.6067, 0.6946], ["O", "2i", 0.3617, 0.2455, 0.1845], ["N", "2i", 0.2729, 0.6337, 0.3553], ["N", "2i", 0.4509, 0.1921, 0.556], ["N", "2i", 0.467, 0.1816, 0.8314], ["H", "2i", 0.1764, 0.6088, 0.2603], ["H", "2i", 0.1912, 0.6043, 0.4694], ["H", "2i", 0.309, 0.1054, 0.5829], ["H", "2i", 0.3089, 0.1078, 0.8482], ["H", "2i", 0.4832, 0.7622, 0.0798], ["H", "2i", 0.4968, 0.7547, 0.5622]], "relaxed_in": "r²SCAN+rVV10", "starting_structure": "a measured one from the Crystallography Open Database"}, "values": {"gap_slope_with_pressure_meV_per_GPa": -133, "gap_slope_with_log_volume_eV": 2.52, "least_direct_gap_slope_with_log_volume_eV": 2.48, "hydrostatic_bulk_modulus_GPa": 19.0}, "ground_state": {"method": "r²SCAN+rVV10", "program": "dft", "energy_above_hull_meV_per_atom": 21, "band_gap_eV": 3.99, "band_gap_with_spin_orbit_eV": 3.96, "magnetic_order": "none"}, "notes_on_the_results": {"notes": ["With 2% less and more volume (steps of 0.02 in ln V), and the shape and atoms relaxed, the pressure changes by +0.41 and −0.35 GPa, which is a bulk modulus of 19.0 GPa. Each 1% of volume changes a by 0.47%, b by 0.32% and c by 0.12%, and the angles too.", "The r²SCAN+rVV10 gap changes by −51 meV when squeezed and by +50 meV when stretched, so dE/d ln V is 2.52 eV and dE/dP is −132.7 meV per GPa.", "The least direct gap changes by −50 meV when squeezed and by +49 meV when stretched, so its dE/d ln V is 2.48 eV and its dE/dP is −130.5 meV per GPa."]}, "run_times": {"this_property": ["r²SCAN+rVV10 relaxation in a fixed cell, 9 runs (30 atoms, 140 k-points): from 16 s (4 steps) to 56 s (8 steps) on 16 vCPUs, summing to 5.3 min.", "r²SCAN+rVV10 single point with band energies, 3 runs (30 atoms, 36 k-points, bands at 84 k-points): 12 to 21 s each on 16 vCPUs (Intel Xeon), summing to 47 s.", "Together these used 97 vCPU-minutes."]}}